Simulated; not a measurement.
{"formula": "Ti2V4Au3C3", "space_group": "C2/c", "property": "electric field gradients and quadrupole couplings", "method": {"name": "r²SCAN", "program": "dft", "known_error": "These runs use's own PAW data, which differ from the ground state's."}, "notes": ["The gradients are for atoms at rest. Vzz is the tensor's principal value of largest size. A coupling is the size of eQVzz/h, for the isotope's tabulated quadrupole moment Q (Stone, IAEA, INDC(NDS)-0833, 2021). A site's number counts its element's sites in the structure's order.", "Spin–orbit coupling is left out, which can move the gradients at and beside Au. In our tests it moved some heavy elements' by next to nothing, and Bi's in Bi₂Se₃ by over half."], "values": {"sites": {"Ti": {"Vzz_1e21_V_per_m2": 1.98, "asymmetry": 0.25, "isotope": "49Ti", "quadrupole_coupling_size_MHz": 11.8, "highest_NQR_line_MHz": 2.52}, "V1": {"Vzz_1e21_V_per_m2": 2.71, "asymmetry": 0.21, "isotope": "51V", "quadrupole_coupling_size_MHz": 3.41, "highest_NQR_line_MHz": 0.728}, "V2": {"Vzz_1e21_V_per_m2": 2.71, "asymmetry": 0.25, "isotope": "51V", "quadrupole_coupling_size_MHz": 3.41, "highest_NQR_line_MHz": 0.726}, "Au1": {"Vzz_1e21_V_per_m2": -26.0, "asymmetry": 0.2, "Vzz_axis": "at 41° to its shortest bond (to Ti)", "isotope": "197Au", "quadrupole_coupling_size_MHz": 343, "highest_NQR_line_MHz": 173}, "Au2": {"Vzz_1e21_V_per_m2": -26.5, "asymmetry": 0.2, "Vzz_axis": "at 41° to its shortest bond (to Ti)", "isotope": "197Au", "quadrupole_coupling_size_MHz": 350, "highest_NQR_line_MHz": 176}, "C1": {"Vzz_1e21_V_per_m2": 0.47, "asymmetry": 0.17}, "C2": {"Vzz_1e21_V_per_m2": -0.26, "asymmetry": 0.12}}}, "structure": {"cell": {"a": 8.945, "b": 5.176, "c": 13.634, "beta": 102.56}, "sites": [["Ti", "8f", 0.0509, 0.0812, 0.9091], ["V", "8f", 0.1092, 0.4121, 0.0779], ["V", "8f", 0.2265, 0.4197, 0.4221], ["Au", "4e", 0, 0.5626, 0.25], ["Au", "8f", 0.1777, 0.0953, 0.2508], ["C", "4c", 0.25, 0.25, 0], ["C", "8f", 0.0845, 0.253, 0.5]], "relaxed_in": "r²SCAN", "starting_structure": "a calculated one from the Open Quantum Materials Database"}, "ground_state": {"method": "r²SCAN", "program": "dft", "energy_above_hull_meV_per_atom": 48, "magnetic_order": "none"}, "notes_on_the_results": {"notes": ["By Löwdin's projections in the DFT code, Au1's d orbitals hold 9.61 electrons, and dxy + dx²−y² − (dxz + dyz)/2 − dz² is +0.07, with z along the axis of Vzz; Au2's d orbitals hold 9.60 electrons, and dxy + dx²−y² − (dxz + dyz)/2 − dz² is +0.07, with z along the axis of Vzz. These counts move charge from anions to cations, so they compare only between sites with like neighbours, and to about 0.03 electron. A positive imbalance makes Vzz more positive, but uneven p orbitals, which aren't counted, often outweigh it.", "The gradient at Au1 and Au2 is less sure than the known error says. Those of linear gold(I) were 11 to 38% too small, and those of square-planar gold(III) up to 1.9 mm/s off, most of all where the measured one is near zero.", "At Ti, V1, V2, C1 and C2, a coarser mesh of k-points may change the gradient by up to a quarter, or by 0.04 × 10²¹ V/m² where it is small."]}, "run_times": {"this_property": ["r²SCAN single point with electric field gradients (24 atoms, 576 k-points): 56 s on 16 vCPUs (Intel Xeon).", "r²SCAN single point with electric field gradients on a coarser k-mesh as a check (24 atoms, 300 k-points): 2.6 min on 4 vCPUs (Intel Xeon).", "r²SCAN single point (24 atoms, 300 k-points): 39 s on 16 vCPUs (Intel Xeon).", "Together these used 36 vCPU-minutes."]}}